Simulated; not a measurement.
{"series": "The ions of TiCl₃₋ₙ(NEtMe)ₙ, in the gas", "what_changes": "the number of Cl ligands that NEtMe replaces, n", "about": "These values are gathered from the members' own records, and the series may have further members that aren't given here. A pair of members is compared in the methods that have both. The methods disagree on it if two put it in opposite orders, each by more than any stated margin, and it's otherwise too close to tell if one is within that margin. Signs are counted likewise. A percentage is null where the mean size is within the margin. Agreement between methods doesn't show that they're right.", "quantities": [{"quantity": "the vertical ionisation energy, in eV", "methods_and_checks": ["Single points in PySCF, in a triple-zeta basis with diffuse functions (quadruple zeta for CCSD(T)), on ωB97X-D3(BJ) structures, with a shared spin–orbit shift and, unless the value is vertical, zero-point energy. A member may never have been made. The check that follows covers only the members that are marked as within it. On 24 measured vertical ionisation energies of transition metals' compounds (d⁰ and d¹⁰ halides and oxides, metallocenes and two carbonyls), ωB97M-V is off by a mean of 0.22 eV (2.3%), which passes the limit of 5% that was set beforehand, as do its trends."], "members": [{"member": "TiCl3", "note": "It's within the check. CCSD(T) is unsure, since its triples move it by 0.82 eV for this value.", "ωB97M-V": 9.45, "PBE0-D3(BJ)": 9.24, "r²SCAN-D4": 8.87, "B2GP-PLYP-D3(BJ)": 8.96, "CCSD(T)": 9.1}, {"member": "TiCl2(NEtMe)", "note": "ωB97M-V is 0.38 eV from CCSD(T) for this value, so the main value is unsure. CCSD(T) is unsure, since its triples move it by 0.65 eV for this value.", "ωB97M-V": 7.9, "PBE0-D3(BJ)": 7.7, "r²SCAN-D4": 7.4, "B2GP-PLYP-D3(BJ)": 7.37, "CCSD(T)": 7.52}, {"member": "Ti(NEtMe)3", "ωB97M-V": 6.0, "PBE0-D3(BJ)": 5.79, "r²SCAN-D4": 5.56, "B2GP-PLYP-D3(BJ)": 5.46}], "agreement": {"margin": 0.05, "all methods": {"on_each_member's_sign": {"agree": 3, "disagree": 0}, "on_each_pair's_order": {"agree": 3, "disagree": 0}}, "PBE0-D3(BJ) against ωB97M-V": {"on_each_member's_sign": {"agree": 3, "disagree": 0}, "on_each_pair's_order": {"agree": 3, "disagree": 0}, "mean_difference": -0.207, "mean_absolute_difference_as_percent_of_the_mean_size": 2.7, "mean_absolute_difference_in_changes_between_members_as_percent_of_their_mean_size": 0.3}, "r²SCAN-D4 against ωB97M-V": {"on_each_member's_sign": {"agree": 3, "disagree": 0}, "on_each_pair's_order": {"agree": 3, "disagree": 0}, "mean_difference": -0.507, "mean_absolute_difference_as_percent_of_the_mean_size": 6.5, "mean_absolute_difference_in_changes_between_members_as_percent_of_their_mean_size": 4.1}, "B2GP-PLYP-D3(BJ) against ωB97M-V": {"on_each_member's_sign": {"agree": 3, "disagree": 0}, "on_each_pair's_order": {"agree": 3, "disagree": 0}, "mean_difference": -0.52, "mean_absolute_difference_as_percent_of_the_mean_size": 6.7, "mean_absolute_difference_in_changes_between_members_as_percent_of_their_mean_size": 1.4}, "CCSD(T) against ωB97M-V": {"on_each_member's_sign": {"agree": 2, "disagree": 0}, "on_each_pair's_order": {"agree": 1, "disagree": 0}, "mean_difference": -0.365, "mean_absolute_difference_as_percent_of_the_mean_size": 4.2, "mean_absolute_difference_in_changes_between_members_as_percent_of_their_mean_size": 1.9}}}, {"quantity": "the adiabatic ionisation energy, in eV", "methods_and_checks": ["Single points in PySCF, in a triple-zeta basis with diffuse functions (quadruple zeta for CCSD(T)), on ωB97X-D3(BJ) structures, with a shared spin–orbit shift and, unless the value is vertical, zero-point energy. A member may never have been made. Each ion has the lowest form that any start reached. Other isomers weren't searched for, and may lie lower. The check that follows covers only the members that are marked as within it. On 23 measured adiabatic ionisation energies of transition metals' compounds (small oxides, carbonyls, Cp compounds and three monofluorides), ωB97M-V is off by a mean of 0.22 eV (2.9%), which passes the limit of 5% that was set beforehand, as do its trends."], "members": [{"member": "TiCl3", "note": "CCSD(T) is unsure, since its triples move it by 0.73 eV for this value.", "ωB97M-V": 9.18, "PBE0-D3(BJ)": 8.98, "r²SCAN-D4": 8.67, "B2GP-PLYP-D3(BJ)": 8.76, "CCSD(T)": 8.86}, {"member": "TiCl2(NEtMe)", "note": "TiCl2(NEtMe)⁺ has 2 new Ti–C contacts at a bonding distance (2.31, 2.45 Å). So this value isn't comparable with an intact ion's.", "ωB97M-V": 7.52, "PBE0-D3(BJ)": 7.31, "r²SCAN-D4": 7.08, "B2GP-PLYP-D3(BJ)": 7.09, "CCSD(T)": 7.19}, {"member": "Ti(NEtMe)3", "note": "Ti(NEtMe)3⁺ has 3 new Ti–C contacts at a bonding distance (2.66 Å). So this value isn't comparable with an intact ion's.", "ωB97M-V": 5.42, "PBE0-D3(BJ)": 5.21, "r²SCAN-D4": 5.02, "B2GP-PLYP-D3(BJ)": 4.91}], "agreement": {"margin": 0.05, "all methods": {"on_each_member's_sign": {"agree": 3, "disagree": 0}, "on_each_pair's_order": {"agree": 3, "disagree": 0}}, "PBE0-D3(BJ) against ωB97M-V": {"on_each_member's_sign": {"agree": 3, "disagree": 0}, "on_each_pair's_order": {"agree": 3, "disagree": 0}, "mean_difference": -0.207, "mean_absolute_difference_as_percent_of_the_mean_size": 2.8, "mean_absolute_difference_in_changes_between_members_as_percent_of_their_mean_size": 0.3}, "r²SCAN-D4 against ωB97M-V": {"on_each_member's_sign": {"agree": 3, "disagree": 0}, "on_each_pair's_order": {"agree": 3, "disagree": 0}, "mean_difference": -0.45, "mean_absolute_difference_as_percent_of_the_mean_size": 6.1, "mean_absolute_difference_in_changes_between_members_as_percent_of_their_mean_size": 2.9}, "B2GP-PLYP-D3(BJ) against ωB97M-V": {"on_each_member's_sign": {"agree": 3, "disagree": 0}, "on_each_pair's_order": {"agree": 3, "disagree": 0}, "mean_difference": -0.453, "mean_absolute_difference_as_percent_of_the_mean_size": 6.1, "mean_absolute_difference_in_changes_between_members_as_percent_of_their_mean_size": 2.4}, "CCSD(T) against ωB97M-V": {"on_each_member's_sign": {"agree": 2, "disagree": 0}, "on_each_pair's_order": {"agree": 1, "disagree": 0}, "mean_difference": -0.325, "mean_absolute_difference_as_percent_of_the_mean_size": 3.9, "mean_absolute_difference_in_changes_between_members_as_percent_of_their_mean_size": 0.6}}}, {"quantity": "the adiabatic electron affinity, in eV", "methods_and_checks": ["Single points in PySCF, in a triple-zeta basis with diffuse functions (quadruple zeta for CCSD(T)), on ωB97X-D3(BJ) structures, with a shared spin–orbit shift and, unless the value is vertical, zero-point energy. A member may never have been made. Each ion has the lowest form that any start reached. Other isomers weren't searched for, and may lie lower. The check that follows covers only the members that are marked as within it. On 36 measured adiabatic electron affinities of transition metals' compounds (mostly oxides and carbonyls, with only two halides), ωB97M-V is off by a mean of 0.20 eV (9.8%), which passes the limit of 12% that was set beforehand, as do its trends."], "members": [{"member": "TiCl3", "ωB97M-V": 2.18, "PBE0-D3(BJ)": 2.04, "r²SCAN-D4": 1.84, "B2GP-PLYP-D3(BJ)": 2.0, "CCSD(T)": 1.96}, {"member": "TiCl2(NEtMe)", "ωB97M-V": 1.32, "PBE0-D3(BJ)": 1.22, "r²SCAN-D4": 1.08, "B2GP-PLYP-D3(BJ)": 1.11, "CCSD(T)": 1.11}, {"member": "Ti(NEtMe)3", "ωB97M-V": 0.18, "PBE0-D3(BJ)": 0.2, "r²SCAN-D4": 0.16, "B2GP-PLYP-D3(BJ)": 0.05}], "agreement": {"margin": 0.05, "all methods": {"on_each_member's_sign": {"agree": 2, "disagree": 0, "too_close_to_tell": 1}, "on_each_pair's_order": {"agree": 3, "disagree": 0}}, "PBE0-D3(BJ) against ωB97M-V": {"on_each_member's_sign": {"agree": 3, "disagree": 0}, "on_each_pair's_order": {"agree": 3, "disagree": 0}, "mean_difference": -0.0733, "mean_absolute_difference_as_percent_of_the_mean_size": 7.1, "mean_absolute_difference_in_changes_between_members_as_percent_of_their_mean_size": 8.0}, "r²SCAN-D4 against ωB97M-V": {"on_each_member's_sign": {"agree": 3, "disagree": 0}, "on_each_pair's_order": {"agree": 3, "disagree": 0}, "mean_difference": -0.2, "mean_absolute_difference_as_percent_of_the_mean_size": 16.3, "mean_absolute_difference_in_changes_between_members_as_percent_of_their_mean_size": 16.0}, "B2GP-PLYP-D3(BJ) against ωB97M-V": {"on_each_member's_sign": {"agree": 2, "disagree": 0, "too_close_to_tell": 1}, "on_each_pair's_order": {"agree": 3, "disagree": 0}, "mean_difference": -0.173, "mean_absolute_difference_as_percent_of_the_mean_size": 14.1, "mean_absolute_difference_in_changes_between_members_as_percent_of_their_mean_size": 4.0}, "CCSD(T) against ωB97M-V": {"on_each_member's_sign": {"agree": 2, "disagree": 0}, "on_each_pair's_order": {"agree": 1, "disagree": 0}, "mean_difference": -0.215, "mean_absolute_difference_as_percent_of_the_mean_size": 12.3, "mean_absolute_difference_in_changes_between_members_as_percent_of_their_mean_size": 1.2}}}, {"quantity": "the peak of the total cross section for ionisation by electrons, in Å²", "methods_and_checks": ["The binary-encounter-Bethe (BEB) model, on PySCF's Hartree–Fock orbitals with its threshold moved to DFT's ionisation energy, or on G₀W₀'s levels from ωB97X-D3(BJ). Both have core potentials beyond Ne. On 1 measured peak cross section of a transition metal's compound, BEB on Hartree–Fock's levels is off by 0.30 Å² (2.0%), but that is too few to judge."], "members": [{"member": "TiCl3", "BEB on Hartree–Fock's levels": 12.0, "BEB on G₀W₀'s levels": 13.5}, {"member": "TiCl2(NEtMe)", "BEB on Hartree–Fock's levels": 19.2, "BEB on G₀W₀'s levels": 21.7}, {"member": "Ti(NEtMe)3", "BEB on Hartree–Fock's levels": 34.7, "BEB on G₀W₀'s levels": 40.2}], "agreement": {"BEB on G₀W₀'s levels against BEB on Hartree–Fock's levels": {"on_each_member's_sign": {"agree": 3, "disagree": 0}, "on_each_pair's_order": {"agree": 3, "disagree": 0}, "mean_difference": 3.17, "mean_absolute_difference_as_percent_of_the_mean_size": 14.4, "mean_absolute_difference_in_changes_between_members_as_percent_of_their_mean_size": 17.6}}}, {"quantity": "the mean static electronic polarisability, in Å³", "methods_and_checks": ["ωB97M-V without its VV10 term, in PySCF, with all electrons in x2c-TZVPPall and diffuse functions. The polarisability is the electronic part alone, from the dipole in small static fields. The check that follows covers only the members that are marked as within it. On 16 measured polarisabilities (of hydrides, halides, three metallocenes and OsO4), ωB97M-V is off by a mean of 0.31 Å³ (3.6%), which passes the limit of 6% that was set beforehand, as do its trends."], "members": [{"member": "TiCl3", "ωB97M-V": 11.4}, {"member": "TiCl2(NEtMe)", "ωB97M-V": 16.7}, {"member": "Ti(NEtMe)3", "ωB97M-V": 27.4}]}]}